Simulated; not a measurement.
{"formula": "Zr4NbC4", "space_group": "I4/m", "property": "orbital make-up of the electronic states", "method": {"name": "r²SCAN, with Löwdin's projections of the states", "program": "our DFT code", "known_error": "In our tests on 61 crystals, our DFT code and VASP agreed within 0.05 eV on a centre and 1 point on a share nine times in ten, but another choice of orbitals often changes a share by 10 to 60% of itself, and typically moves a centre by 0.1 eV, or by 0.3 for an early metal's d and 0.7 for a metal's p."}, "notes": ["Our DFT code projects the states on free atoms' orbitals, made orthogonal by Löwdin's method, and our own script averages over energy, so counts and shares are approximate.", "A shell's centre is the mean energy of the middle 80% of its filled states, over all its element's atoms, and its marks are the means around their 10% and 90% points. Its count includes its share of the bonds, so a formally empty shell has one too.", "Energies are from the Fermi level, and states are counted down to −17 eV. A shell may have gaps between its marks, so its centre is a mean and needn't be a level. Weight in a distant band can pull a mark far out, and the centre too.", "Densities of states are of both spins, and are converged to about 5%, except beside narrow peaks and in dips. Those at the Fermi level are averaged over about 0.1 eV, so beside a steep edge they take in its tail.", "The rest of the states lies in shells that aren't named, such as most elements' outer s, or in no orbital, as between the atoms. Most metals' empty p shells aren't projected on, so their neighbours' counts and shares take in part of that weight."], "caution": "The crystal's structure or ground state is in some doubt; see the notes after the results.", "structure": {"cell": {"a": 7.329, "c": 4.724}, "sites": [["Zr", "8h", 0.1912, 0.3913, 0], ["Nb", "2a", 0, 0, 0], ["C", "8h", 0.0943, 0.708, 0]], "relaxed_in": "r²SCAN", "starting_structure": "a calculated one from the Alexandria database"}, "values": {"filled_shells": {"Zr 4d": {"electrons_per_atom": 2.8, "centre_eV": null, "lower_mark_eV": null, "upper_mark_eV": -0.7}, "Nb 4d": {"electrons_per_atom": 3.9, "centre_eV": -2.62, "lower_mark_eV": null, "upper_mark_eV": -0.4}, "C 2p": {"electrons_per_atom": 3.3, "centre_eV": -3.08, "lower_mark_eV": -4.6, "upper_mark_eV": -1.7}}, "states_at_the_fermi_level_per_eV_per_atom": 0.48, "mean_states_per_eV_per_atom_in_ranges_from_the_fermi_level": {"−1.5 to 0 eV": 0.36, "−0.3 to 0 eV": 0.39, "0 to 0.3 eV": 0.43, "0 to 1.5 eV": 0.36}, "shares_at_the_fermi_level_percent": {"Zr 4d": 49, "Nb 4d": 34, "C 2p": 12, "the rest": 4}, "states_at_the_fermi_level_per_eV_per_atom_of_its_element": {"Zr 4d": 0.53, "Nb 4d": 1.44, "C 2p": 0.13}}, "ground_state": {"method": "r²SCAN", "program": "our DFT code", "energy_above_hull_meV_per_atom": 64, "magnetic_order": "ferromagnetic", "kind_of_order_is_decided_in_this_method": false}, "notes_on_the_results": {"notes": ["Part of Zr 4d lies far down, among the s bands, which pull its lower mark down to −8.5 eV, and can pull its centre too, which comes out at −3.06 eV, so neither is given as a value.", "Part of Nb 4d lies far down, among the s bands, which pull its lower mark down to −7.2 eV, so that isn't given as a value.", "Within 1.5 eV of the Fermi level the density of states, per eV and atom and averaged over about 0.1 eV, is highest (0.48) at the Fermi level. Within 1.5 eV of the Fermi level it is lowest (0.25) at the upper end of that range.", "The remaining notes are on the crystal's structure and ground state.", "The magnetic order is undecided, since the lowest states are too close to rank with confidence. DFT often gives a metal weak moments that the real one lacks, so this one's may not be real."]}, "run_times": {"this_property": ["Our DFT code, r²SCAN single point with density of states (9 atoms, 9×9×9 k-mesh, 17×17×17 k-mesh for the density of states, spin-polarised): 60 s on 16 vCPUs (AMD EPYC)."]}}